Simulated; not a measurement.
{"formula": "Y2RuPt3Al4", "space_group": "P-4m2", "property": "orbital make-up of the electronic states", "method": {"name": "r²SCAN, with Löwdin's projections of the states", "program": "our DFT code", "known_error": "In our tests on 61 crystals, our DFT code and VASP agreed within 0.05 eV on a centre and 1 point on a share nine times in ten, but another choice of orbitals often changes a share by 10 to 60% of itself, and typically moves a centre by 0.1 eV, or by 0.3 for an early metal's d and 0.7 for a metal's p."}, "notes": ["Our DFT code projects the states on free atoms' orbitals, made orthogonal by Löwdin's method, and our own script averages over energy, so counts and shares are approximate.", "A shell's centre is the mean energy of the middle 80% of its filled states, over all its element's atoms, and its marks are the means around their 10% and 90% points. Its count includes its share of the bonds, so a formally empty shell has one too.", "Energies are from the Fermi level, and states are counted down to −12 eV, or −17 for Y 4d and Al 3p. A shell may have gaps between its marks, so its centre is a mean and needn't be a level. Weight in a distant band can pull a mark far out, and the centre too.", "Densities of states are of both spins, and are converged to about 5%, except beside narrow peaks and in dips. Those at the Fermi level are averaged over about 0.1 eV, so beside a steep edge they take in its tail.", "The rest of the states lies in shells that aren't named, such as most elements' outer s, or in no orbital, as between the atoms. Most metals' empty p shells aren't projected on, so their neighbours' counts and shares take in part of that weight.", "The d shell of Y is wide enough to take in part of the neighbours' states, so its weight in the filled states and at the Fermi level can be too high.", "These states are calculated without spin–orbit coupling, which would split Pt 5d."], "values": {"filled_shells": {"Y 4d": {"electrons_per_atom": 1.9, "centre_eV": -2.68, "lower_mark_eV": -6.3, "upper_mark_eV": -0.3}, "Ru 4d": {"electrons_per_atom": 7.6, "centre_eV": -2.05, "lower_mark_eV": -4.4, "upper_mark_eV": -0.9}, "Pt 5d": {"electrons_per_atom": 9.0, "centre_eV": -4.08, "lower_mark_eV": -5.4, "upper_mark_eV": -2.5}, "Al 3p": {"electrons_per_atom": 2.2, "centre_eV": -3.4, "lower_mark_eV": -6.7, "upper_mark_eV": -0.5}}, "states_at_the_fermi_level_per_eV_per_atom": 0.49, "mean_states_per_eV_per_atom_in_ranges_from_the_fermi_level": {"−1.5 to 0 eV": 0.51, "−0.3 to 0 eV": 0.49, "0 to 0.3 eV": 0.51, "0 to 1.5 eV": 0.46}, "shares_at_the_fermi_level_percent": {"Al 3p": 35, "Y 4d": 32, "Pt 5d": 12, "Ru 4d": 9, "the rest": 12}, "states_at_the_fermi_level_per_eV_per_atom_of_its_element": {"Y 4d": 0.78, "Ru 4d": 0.43, "Pt 5d": 0.19, "Al 3p": 0.43}}, "structure": {"cell": {"a": 4.265, "c": 9.981}, "sites": [["Y", "2g", 0, 0.5, 0.236], ["Ru", "1a", 0, 0, 0], ["Pt", "1b", 0.5, 0.5, 0], ["Pt", "2g", 0, 0.5, 0.633], ["Al", "1c", 0.5, 0.5, 0.5], ["Al", "1d", 0, 0, 0.5], ["Al", "2g", 0, 0.5, 0.8774]], "relaxed_in": "r²SCAN", "starting_structure": "a calculated one from the Alexandria database"}, "ground_state": {"method": "r²SCAN", "program": "our DFT code", "energy_above_hull_meV_per_atom": 53, "magnetic_order": "none"}, "notes_on_the_results": {"notes": ["Within 1.5 eV of the Fermi level the density of states, per eV and atom and averaged over about 0.1 eV, is highest (0.64) at −1.25 eV. Within 1.5 eV of the Fermi level it is lowest (0.38) at +1.00 eV."]}, "run_times": {"this_property": ["Our DFT code, r²SCAN single point with density of states (10 atoms, 256 k-points, 1,792-point k-mesh for the density of states): 41 s on 16 vCPUs (AMD EPYC)."]}}